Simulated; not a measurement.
{"formula": "Sc2AuAl3", "space_group": "R-3m", "property": "plasma frequency and Fermi velocity", "method": {"name": "r²SCAN", "program": "The DFT code and BoltzTraP2 26.3.1", "known_error": "In our tests on 28 metals, its plasma frequencies missed the measured ones by 13% in the median and were mostly too high, most of all in the magnets Fe and FeSn, at 1.7 and 2.6 times the measured."}, "notes": ["BoltzTraP2 interpolated the bands from 198 irreducible k-points. The sums over the Fermi surface are at 300 K, without spin–orbit coupling. The plasma frequency is Drude's, unscreened. All electrons are taken to have one mean free path λ, which isn't calculated. Correlations that make electrons heavier are left out.", "These are the figures of the magnetic order that is given, and can change much with that order."], "caution": "The crystal's structure or ground state is in some doubt; see the notes after the results.", "values": {"plasma_frequency_eV": 4.74, "rms_fermi_velocity_1e5_m_per_s": 5.05, "resistivity_times_mean_free_path_1e-16_ohm_m2": 11.8, "lowest_plasma_frequency_eV": 4.58, "highest_plasma_frequency_eV": 5.04, "resistivity_times_mean_free_path_along_best_axis_1e-16_ohm_m2": 10.4, "resistivity_times_mean_free_path_along_worst_axis_1e-16_ohm_m2": 12.7, "spin_polarisation_of_current_percent": -7}, "structure": {"cell": {"a": 5.366, "c": 12.899}, "sites": [["Sc", "6c", 0, 0, 0.3758], ["Au", "3a", 0, 0, 0], ["Al", "9d", 0.5, 0, 0.5]], "relaxed_in": "r²SCAN", "starting_structure": "a calculated one from the Alexandria database"}, "ground_state": {"method": "r²SCAN", "program": "dft", "energy_above_hull_meV_per_atom": 19, "magnetic_order": "ferromagnetic", "kind_of_order_is_decided_in_this_method": false}, "notes_on_the_results": {"notes": ["The plasma frequency is 4.58 eV in the ab plane and 5.04 along c, with a root mean square of 4.74.", "The resistivity times λ is 12.7 × 10⁻¹⁶ Ω m² in the ab plane and 10.4 along c, with a harmonic mean of 11.8.", "The mean plasma frequency is 3.23 eV for the majority spin and 3.47 eV for the minority spin, which add in squares. In these sums the two spins have 0.35 and 0.26 states per eV and atom, with root-mean-square velocities of 4.54 and 5.67 × 10⁵ m/s. With one relaxation time, the current's spin polarisation is 7%, in favour of the minority spin.", "The remaining notes are on the crystal's structure and ground state.", "The magnetic order is undecided, since the lowest states are too close to rank with confidence. DFT often gives a metal weak moments that the real one lacks, so this one's may not be real."]}, "run_times": {"this_property": ["r²SCAN single point with band energies, 3 runs (6 atoms, 1,024 k-points, spin-polarised): from 11 s (bands at 85 k-points) to 14 s (bands at 320 k-points) on 16 vCPUs (AMD EPYC), summing to 36 s.", "BoltzTraP2, band interpolation and Boltzmann transport, 2 runs (6 atoms, 10 bands): 10 s (85 irreducible k-points) and 11 s (198 irreducible k-points) on 4 vCPUs (Intel Xeon).", "Together these used 11 vCPU-minutes."]}}